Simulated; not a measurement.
{"material": "amorphous SiO₂/largely crystalline HfO₂ with an oxide layer of 50% C and 50% Y", "family": "dipole layers between amorphous silica and largely crystalline hafnia", "design": {"dopant": "Y", "codopant": "C", "share": 50}, "added_cations_1e14_per_cm2": {"C": 3.63, "Y": 3.63}, "method": "Learned potentials made this structure. NEP89 quenched the two films, and PET-MAD relaxed them, and then, with every mass set to 25 u, melted the middle of the stack at 5000 K, held it at 3200 K for 4.5 ps, cooled it to 1400 K in 9 ps and then to 100 K, and relaxed it. r²SCAN at 500 eV (PAW, Γ point, dipole correction) then relaxed it for up to 12 steps, towards 0.12 eV/Å. Atoms tagged 0 stayed where the potentials put them, and those tagged 2 moved as one body. The undoped stacks' and crystalline oxides' values were calculated beforehand in the DFT code, with the same PAW files. A threshold shift is the vacuum step of a blank, which is the same stack with a layer of HfO₂, less this stack's. In trials with C alone, no chain of bonds joined the silica to the hafnia in 12 of 16 cells. The shift of such a cell is that of two separate faces with the oxide between them, and not of a bonded gate stack. About half of the carbon was free CO₂.", "check_against_measurements": "This method missed its check: for six elements, differences between mean shifts were 0.32 V off, where 0.25 was allowed and predicting no change gives 0.44. That supports a large change's direction, and not its size. The other quantities are unchecked. No measured shift was compared for C. Measured with Y alone, in other stacks: −0.14 V for 0.1 nm of its oxide, and −0.22 V for 0.7 nm (Zheng et al., IEEE Transactions on Electron Devices, 2022).", "limits": "There is no silicon channel, gate metal or fixed charge, and the layer was put at the interface by hand. The potentials have no explicit long-range electrostatics. PET-MAD's energies favour large dipoles more than r²SCAN's do, so it probably exaggerates differences between layers. The slab's free faces can set its gap. The melt's height is fixed by an assumed volume for each oxide, which the added thickness mostly repeats.", "note": "This is one small glass. Its step scatters from glass to glass by 0.6 to 1.2 V, depending on the layer, so only the mean of many is a prediction. A state's shares are as the DFT code divides it among the atoms, and another division would give other shares.", "zero_of_the_shifts": "The blank only adds HfO₂ to HfO₂, which should shift nothing, yet its vacuum step lies 0.26 ± 0.05 V from that of the stack with no layer, for an unknown cause. So the zero of these shifts is unsure by about that much, and those from the blank were mostly more negative than the measured ones.", "threshold_shift_of_all_cells_V": {"mean": -0.481, "standard_error": 0.088, "cells": 124, "mean_from_the_stack_with_no_layer": -0.215}, "r2SCAN": {"vacuum_step_hafnia_less_silica_eV": -1.231, "slab_gap_eV": 3.84, "highest_filled_state_shares": {"O": 0.96, "Si": 0.0, "Hf": 0.0, "C": 0.03, "Y": 0.01}, "lowest_empty_state_shares": {"O": 0.4, "Si": 0.0, "Hf": 0.59, "C": 0.0, "Y": 0.0}, "threshold_shift_V": -0.396, "largest_force_left_eV_per_angstrom": 3.294, "dopants": {"C": {"effective_coordination_number": 2.8, "oxygen_bond_angstrom": 1.272, "share_of_its_oxygens_on_Si": 0.17, "share_of_its_oxygens_on_Hf": 0.33}, "Y": {"effective_coordination_number": 4.62, "oxygen_bond_angstrom": 2.205, "share_of_its_oxygens_on_Si": 0.56, "share_of_its_oxygens_on_Hf": 0.22}}, "Si_O_Si_bridges": 43, "oxygens_on_one_Si": 11, "O_O_bonds": 0}, "structure_from_the_learned_potentials": {"cell_angstrom": [10.5, 10.5, 30.0], "elements": "O O O Si O Si Si Si O O O O O O Si O Si Si O O O O O O Si O Si O O Si Si Si O Si O O O Si Si O O O O O O O O Si O O O Si O Si O O O O O O Si O Si O Si O Si O Si O Si O O O O O O O Hf O O O O O O Hf Hf Hf O Hf O Hf O O Hf O O O O O O O O O O Hf O O Hf O O O O Hf O Hf Hf O O O O Hf O Hf O O Hf O O O Hf Hf O O Hf Hf Hf Hf O Hf Hf O O Hf O O C C O O O Y Y O O Y Y C O O O O O O O C", "tags": "1010001111111110011110001100010101011111001110111010111000000010011100001121121121221222111112221212112112221122111122222121122111112122222122211111111111111111111111", "positions_angstrom": [[3.665, 7.661, 10.698], [4.009, 0.845, 5.877], [2.791, 1.781, 12.717], [4.506, 9.771, 5.992], [3.148, 3.468, 6.344], [2.521, 4.906, 6.941], [3.553, 4.807, 9.839], [9.39, 2.956, 9.432], [7.553, 3.814, 16.159], [6.084, 7.389, 11.673], [6.085, 2.222, 18.988], [4.45, 4.753, 15.046], [2.262, 5.482, 10.628], [8.393, 7.87, 12.649], [8.776, 3.823, 15.065], [4.399, 2.02, 8.237], [7.486, 9.611, 6.184], [4.278, 1.86, 9.842], [4.924, 0.008, 12.35], [3.331, 0.672, 10.415], [7.596, 10.304, 11.711], [7.993, 0.663, 6.042], [10.472, 0.589, 6.427], [8.596, 8.468, 5.769], [6.081, 0.195, 11.211], [6.616, 6.634, 14.247], [9.773, 7.464, 6.325], [3.448, 8.718, 5.281], [9.188, 4.302, 8.455], [3.338, 0.449, 12.078], [3.411, 1.947, 6.94], [7.15, 6.77, 12.757], [0.634, 7.739, 5.436], [6.97, 2.962, 17.555], [2.069, 1.305, 7.598], [2.378, 9.71, 12.528], [1.341, 7.413, 12.174], [8.769, 9.148, 11.708], [2.151, 7.125, 10.792], [8.396, 3.181, 10.764], [2.666, 6.396, 6.233], [0.243, 10.16, 8.822], [9.12, 8.622, 10.202], [3.495, 3.26, 10.302], [3.728, 0.358, 17.418], [9.349, 5.873, 6.252], [5.806, 9.717, 9.957], [1.03, 8.92, 12.857], [1.239, 7.897, 9.747], [8.902, 1.745, 8.321], [5.748, 1.68, 10.547], [9.834, 4.478, 6.966], [4.938, 5.407, 10.367], [8.623, 4.076, 12.119], [10.141, 4.62, 12.212], [1.863, 9.152, 7.121], [10.144, 7.732, 7.902], [6.03, 9.548, 5.411], [9.42, 3.087, 6.161], [0.948, 4.583, 7.115], [9.185, 1.55, 6.72], [3.348, 5.159, 8.298], [5.151, 7.016, 10.433], [7.209, 9.273, 7.746], [2.166, 7.961, 6.007], [8.376, 3.264, 13.578], [10.399, 8.625, 9.203], [7.61, 5.344, 12.125], [1.078, 0.036, 7.482], [4.611, 9.432, 7.59], [5.838, 8.989, 8.544], [5.655, 7.423, 8.933], [2.082, 9.592, 16.617], [0.303, 9.584, 19.105], [1.703, 4.294, 24.667], [9.736, 7.814, 17.188], [5.93, 7.817, 21.063], [4.142, 0.785, 24.716], [9.902, 0.882, 19.21], [8.398, 0.829, 20.601], [1.738, 2.548, 22.71], [0.5, 2.613, 19.162], [1.702, 0.794, 24.663], [6.955, 7.789, 24.667], [0.585, 0.804, 21.011], [5.58, 4.288, 23.193], [0.331, 4.291, 23.191], [8.248, 6.037, 24.291], [0.598, 4.283, 21.087], [7.254, 2.556, 20.647], [2.976, 9.162, 18.622], [2.071, 6.048, 20.592], [5.084, 7.458, 17.184], [4.145, 4.287, 24.717], [5.579, 0.786, 23.194], [9.392, 0.79, 24.719], [3.062, 0.639, 20.593], [1.74, 9.539, 22.709], [0.042, 0.997, 14.861], [9.395, 4.289, 24.717], [10.396, 1.051, 17.062], [8.341, 8.079, 20.278], [9.711, 2.542, 22.901], [3.107, 4.292, 20.908], [5.638, 9.571, 19.172], [8.246, 9.537, 24.292], [9.716, 9.542, 22.903], [4.463, 2.537, 22.904], [7.041, 9.6, 20.605], [3.129, 7.841, 20.674], [6.99, 6.04, 22.708], [9.714, 6.04, 22.898], [0.59, 7.75, 21.004], [4.602, 4.332, 19.369], [5.957, 6.046, 19.23], [9.838, 4.337, 19.48], [8.245, 2.539, 24.294], [4.464, 9.536, 22.901], [6.991, 9.534, 22.71], [6.954, 4.291, 24.664], [1.704, 7.788, 24.661], [4.563, 0.855, 19.279], [1.74, 6.036, 22.705], [9.936, 7.56, 19.051], [3.434, 5.924, 18.998], [4.465, 6.037, 22.901], [0.328, 0.793, 23.194], [8.324, 3.009, 18.621], [8.412, 4.259, 20.92], [5.848, 4.165, 21.001], [1.83, 9.436, 20.567], [2.006, 2.553, 20.591], [9.396, 7.787, 24.714], [5.827, 0.857, 21.081], [0.331, 7.788, 23.189], [5.583, 7.786, 23.194], [2.995, 6.036, 24.289], [2.994, 2.538, 24.292], [4.144, 7.786, 24.718], [7.325, 6.166, 20.6], [2.996, 9.536, 24.291], [6.988, 2.537, 22.711], [6.951, 0.788, 24.664], [4.656, 7.661, 19.065], [8.137, 10.164, 16.022], [0.678, 5.904, 19.089], [7.781, 0.359, 16.979], [10.299, 1.635, 15.891], [8.147, 0.098, 18.204], [3.147, 2.906, 15.565], [0.352, 2.777, 10.04], [0.478, 5.956, 13.798], [10.408, 9.411, 16.038], [0.695, 8.356, 14.32], [5.698, 4.053, 17.562], [6.209, 5.964, 16.214], [1.544, 3.355, 11.885], [3.745, 3.836, 15.257], [7.035, 1.436, 16.763], [9.355, 5.292, 15.048], [9.915, 2.883, 15.893], [1.976, 4.638, 13.553], [8.643, 5.927, 19.025], [3.473, 2.627, 19.088], [10.219, 9.686, 12.258], [2.908, 9.88, 17.486]]}, "structure_after_r2SCAN": {"cell_angstrom": [10.5, 10.5, 30.0], "elements": "O O O Si O Si Si Si O O O O O O Si O Si Si O O O O O O Si O Si O O Si Si Si O Si O O O Si Si O O O O O O O O Si O O O Si O Si O O O O O O Si O Si O Si O Si O Si O Si O O O O O O O Hf O O O O O O Hf Hf Hf O Hf O Hf O O Hf O O O O O O O O O O Hf O O Hf O O O O Hf O Hf Hf O O O O Hf O Hf O O Hf O O O Hf Hf O O Hf Hf Hf Hf O Hf Hf O O Hf O O C C O O O Y Y O O Y Y C O O O O O O O C", "tags": "1010001111111110011110001100010101011111001110111010111000000010011100001121121121221222111112221212112112221122111122222121122111112122222122211111111111111111111111", "positions_angstrom": [[3.627, 7.638, 10.663], [4.009, 0.845, 5.877], [2.744, 1.761, 12.656], [4.506, 9.771, 5.992], [3.148, 3.468, 6.344], [2.521, 4.906, 6.941], [3.537, 4.796, 9.841], [9.364, 2.952, 9.401], [7.099, 4.034, 15.866], [6.076, 7.489, 11.588], [5.484, 2.166, 18.419], [3.683, 5.308, 14.891], [2.229, 5.451, 10.621], [8.344, 7.997, 12.689], [8.39, 4.025, 14.885], [4.399, 2.02, 8.237], [7.486, 9.611, 6.184], [4.255, 1.852, 9.836], [4.906, -0.005, 12.328], [3.313, 0.653, 10.395], [7.602, 10.375, 11.671], [7.993, 0.663, 6.042], [10.472, 0.589, 6.427], [8.596, 8.468, 5.769], [6.068, 0.22, 11.201], [6.477, 6.576, 14.068], [9.773, 7.464, 6.325], [3.448, 8.718, 5.281], [9.188, 4.302, 8.455], [3.322, 0.417, 12.062], [3.411, 1.947, 6.94], [7.131, 6.848, 12.661], [0.634, 7.739, 5.436], [6.369, 3.013, 17.076], [2.069, 1.305, 7.598], [2.37, 9.673, 12.527], [1.336, 7.361, 12.169], [8.755, 9.207, 11.676], [2.121, 7.096, 10.772], [8.378, 3.228, 10.7], [2.666, 6.396, 6.233], [0.243, 10.16, 8.822], [9.089, 8.624, 10.188], [3.448, 3.246, 10.285], [3.27, 0.546, 16.752], [9.349, 5.873, 6.252], [5.809, 9.758, 9.932], [1.014, 8.884, 12.811], [1.202, 7.891, 9.758], [8.902, 1.745, 8.321], [5.712, 1.711, 10.565], [9.834, 4.478, 6.966], [4.912, 5.4, 10.391], [8.578, 4.169, 12.016], [10.145, 4.582, 12.248], [1.863, 9.152, 7.121], [10.144, 7.732, 7.902], [6.03, 9.548, 5.411], [9.42, 3.087, 6.161], [0.948, 4.583, 7.115], [9.185, 1.55, 6.72], [3.348, 5.159, 8.298], [5.121, 7.014, 10.409], [7.209, 9.273, 7.746], [2.166, 7.961, 6.007], [8.07, 3.431, 13.4], [10.375, 8.63, 9.199], [7.736, 5.55, 11.885], [1.078, 0.036, 7.482], [4.611, 9.432, 7.59], [5.838, 8.989, 8.544], [5.655, 7.423, 8.933], [1.532, 9.782, 16.117], [-0.35, 9.663, 18.585], [1.029, 4.377, 24.132], [9.12, 7.94, 16.687], [5.24, 7.854, 20.532], [3.468, 0.868, 24.182], [9.25, 0.976, 18.693], [7.706, 0.86, 20.038], [1.064, 2.63, 22.176], [-0.146, 2.701, 18.679], [1.028, 0.877, 24.129], [6.281, 7.871, 24.133], [-0.098, 0.89, 20.494], [4.906, 4.371, 22.659], [-0.342, 4.374, 22.657], [7.574, 6.12, 23.757], [-0.063, 4.397, 20.566], [6.574, 2.608, 20.1], [2.454, 9.561, 18.162], [1.39, 6.15, 20.05], [4.349, 7.714, 16.673], [3.471, 4.37, 24.183], [4.906, 0.869, 22.66], [8.719, 0.873, 24.185], [2.396, 0.753, 20.168], [1.066, 9.622, 22.175], [-0.334, 1.275, 14.455], [8.722, 4.372, 24.182], [9.938, 1.103, 16.635], [7.649, 8.139, 19.753], [9.037, 2.625, 22.367], [2.442, 4.397, 20.355], [5.054, 9.653, 18.657], [7.572, 9.62, 23.758], [9.042, 9.625, 22.369], [3.789, 2.62, 22.369], [6.394, 9.664, 20.106], [2.423, 7.965, 20.092], [6.316, 6.122, 22.173], [9.04, 6.122, 22.363], [-0.087, 7.836, 20.476], [3.887, 4.429, 18.777], [5.291, 6.169, 18.557], [9.182, 4.416, 18.972], [7.571, 2.622, 23.76], [3.791, 9.619, 22.367], [6.317, 9.616, 22.176], [6.281, 4.374, 24.129], [1.03, 7.87, 24.126], [3.878, 0.878, 18.776], [1.067, 6.118, 22.17], [9.257, 7.637, 18.552], [2.754, 6.044, 18.46], [3.791, 6.12, 22.366], [-0.345, 0.875, 22.659], [7.703, 3.013, 18.177], [7.746, 4.318, 20.403], [5.192, 4.295, 20.389], [1.157, 9.566, 20.039], [1.366, 2.64, 20.078], [8.722, 7.87, 24.179], [5.149, 0.94, 20.564], [-0.342, 7.871, 22.654], [4.909, 7.869, 22.66], [2.322, 6.119, 23.755], [2.321, 2.621, 23.758], [3.471, 7.869, 24.183], [6.594, 6.194, 20.03], [2.322, 9.618, 23.757], [6.314, 2.62, 22.176], [6.278, 0.87, 24.129], [3.982, 7.801, 18.532], [7.654, 10.399, 15.319], [0.009, 5.993, 18.549], [7.255, 0.535, 16.31], [9.892, 1.803, 15.533], [7.606, 0.216, 17.52], [2.206, 3.693, 15.506], [0.329, 2.735, 10.008], [0.345, 6.014, 13.846], [9.834, 9.532, 15.596], [0.525, 8.296, 14.218], [5.075, 4.05, 17.084], [5.292, 6.0, 15.805], [1.435, 3.23, 11.813], [2.681, 4.499, 14.769], [6.498, 1.6, 16.125], [9.118, 5.426, 14.836], [9.488, 3.038, 15.687], [2.008, 4.638, 13.548], [7.976, 5.996, 18.524], [2.846, 2.672, 18.61], [10.236, 9.702, 12.191], [2.392, 10.142, 16.916]]}, "run_times": ["melt and quench of 2 cells with the learned potential PET-MAD, 64 runs (166 atoms): 2,106 to 6,745 s each on 4 vCPUs (AMD EPYC, Intel Xeon).", "r²SCAN relaxation, 125 runs (166 atoms): 161 to 999 s each on 16 vCPUs (AMD EPYC, Intel Xeon).", "HSE06 single point, 4 runs (166 atoms): 435 to 1,223 s each on 16 vCPUs (AMD EPYC, Intel Xeon)."]}